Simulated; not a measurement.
{"formula": "Ba(OH)I·4H2O", "space_group": "P-1", "property": "band gap under pressure", "method": {"name": "r²SCAN+rVV10, from cells of slightly less and more volume with the shape and atoms relaxed, at 0 K", "program": "dft", "known_error": "In our tests of r²SCAN on nine mostly stiff crystals without moments, the gap's dE/d ln V was on average 1.0 eV from the measured one and its dE/dP 7 meV per GPa, though a soft crystal's error per GPa can be many times that."}, "notes": ["Its molecules, chains or layers are only weakly bound to one another, so the modulus, and any slope per GPa, is rough.", "The slopes leave out spin–orbit coupling, which can change them.", "The remaining notes are on the crystal's structure and ground state.", "The gap in r²SCAN+rVV10 is typically 20 to 30% too narrow, by our tests.", "With spin–orbit coupling a gap in r²SCAN+rVV10 is usually too narrow, so it needn't be nearer the real one than the gap without."], "values": {"gap_slope_with_pressure_meV_per_GPa": 90.1, "gap_slope_with_log_volume_eV": -2.5, "least_direct_gap_slope_with_log_volume_eV": -2.53, "hydrostatic_bulk_modulus_GPa": 27.7}, "structure": {"cell": {"a": 6.23, "b": 8.002, "c": 8.017, "alpha": 90.59, "beta": 107.17, "gamma": 90.56}, "sites": [["Ba", "2i", 0.1742, 0.0402, 0.2804], ["O", "2i", 0.159, 0.8455, 0.571], ["O", "2i", 0.1859, 0.8377, 0.9948], ["O", "2i", 0.2118, 0.1741, 0.8356], ["O", "2i", 0.4423, 0.1636, 0.603], ["O", "2i", 0.4921, 0.1821, 0.1502], ["H", "2i", 0.1297, 0.7301, 0.5309], ["H", "2i", 0.1476, 0.2856, 0.8231], ["H", "2i", 0.1609, 0.7239, 0.0264], ["H", "2i", 0.297, 0.8395, 0.6757], ["H", "2i", 0.3156, 0.8293, 0.9426], ["H", "2i", 0.3226, 0.1723, 0.9574], ["H", "2i", 0.3596, 0.1678, 0.6916], ["H", "2i", 0.4712, 0.2998, 0.1698], ["H", "2i", 0.5035, 0.276, 0.6033], ["I", "2i", 0.1667, 0.4978, 0.2855]], "relaxed_in": "r²SCAN+rVV10", "starting_structure": "a measured one from the Crystallography Open Database"}, "ground_state": {"method": "r²SCAN+rVV10", "program": "dft", "energy_above_hull_meV_per_atom": 0, "band_gap_eV": 4.1, "band_gap_with_spin_orbit_eV": 3.94, "magnetic_order": "none"}, "notes_on_the_results": {"notes": ["With 2% less and more volume (steps of 0.02 in ln V), and the shape and atoms relaxed, the pressure changes by +0.58 and −0.53 GPa, which is a bulk modulus of 27.7 GPa. Each 1% of volume changes a by 0.27%, b by 0.45% and c by 0.26%, and the angles too.", "The r²SCAN+rVV10 gap changes by +48 meV when squeezed and by −52 meV when stretched, so dE/d ln V is −2.50 eV and dE/dP is 90.1 meV per GPa.", "The least direct gap changes by +49 meV when squeezed and by −52 meV when stretched, so its dE/d ln V is −2.53 eV and its dE/dP is 91.1 meV per GPa."]}, "run_times": {"this_property": ["r²SCAN+rVV10 relaxation in a fixed cell, 11 runs (32 atoms, 120 k-points): from 21 s (1 step) to 49 s (6 steps) on 16 vCPUs (AMD EPYC), summing to 6.8 min.", "r²SCAN+rVV10 single point with band energies, 3 runs (32 atoms, 24 k-points): from 10 s (bands at 49 k-points) to 13 s (bands at 50 k-points) on 16 vCPUs (AMD EPYC), summing to 35 s.", "Together these used 2.0 vCPU-hours."]}}